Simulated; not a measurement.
{"formula": "Bi2CoFeO6", "space_group": "P4mm", "property": "refractive index and optical absorption", "method": {"name": "r²SCAN+U by independent particles, moved to HSE06's gap, without excitons, local fields, phonons or spin–orbit coupling", "program": "dft", "known_error": "We have no test on magnets, and in our tests on 54 other crystals with direct gaps over 1.2 eV, it missed the refractive index measured below the gap by 3% on average."}, "notes": ["In a magnet one shift for all transitions is crude, and those within an ion's own shell, which colour many such crystals, are missing. If p, d or f levels of Bi form a band edge, spin–orbit coupling mixes them, which can brighten a weak or forbidden transition, though not one that parity forbids.", "Spin–orbit coupling, which is left out, narrows the band gap by an estimated 0.25 eV, and may move the onsets by as much.", "The onsets share the error of HSE06's gap. In our tests on 44 magnetic insulators of 3d metals, HSE06 missed the measured gap, mostly an edge of absorption, by 0.7 eV on average, and was usually too wide.", "The remaining notes are on the crystal's structure and ground state.", "In our tests on oxides, the gap in r²SCAN with a U missed measured ones by 0.5 eV on average, and was about as often too wide as too narrow.", "With spin–orbit coupling a gap in r²SCAN+U is usually too narrow, so it needn't be nearer the real one than the gap without.", "r²SCAN+U can choose the wrong magnetic order, or give one to a crystal that really has none."], "structure": {"cell": {"a": 3.721, "c": 9.536}, "sites": [["Bi", "1a", 0, 0, 0], ["Bi", "1a", 0, 0, 0.4936], ["Co", "1b", 0.5, 0.5, 0.2123], ["Fe", "1b", 0.5, 0.5, 0.7105], ["O", "1b", 0.5, 0.5, 0.3971], ["O", "1b", 0.5, 0.5, 0.9004], ["O", "2c", 0.5, 0, 0.1383], ["O", "2c", 0.5, 0, 0.6327]], "relaxed_in": "r²SCAN+U (U = 2.3 eV on Co and 2.5 eV on Fe)", "starting_structure": "a calculated one from the Materials Project"}, "values": {"refractive_index_at_long_wavelengths": 2.37, "electronic_permittivity": 5.61, "refractive_index_at_589_nm": 2.5, "refractive_index_at_589_nm_by_polarisation": {"across c": 2.49, "along c": 2.51}, "birefringence_at_long_wavelengths": 0.018, "birefringence_at_589_nm": 0.026, "abbe_number": 13, "onset_of_direct_absorption_at_1_per_μm_eV": 3.17, "onset_above_band_gap_eV": 0.53, "onset_of_direct_absorption_at_10_per_μm_eV": 3.29, "direct_absorption_at_589_nm_per_μm": 0, "efficiency_of_an_ideal_solar_cell_0.5_μm_thick_by_direct_absorption_percent": 2.5}, "ground_state": {"method": "r²SCAN+U", "program": "dft", "energy_above_hull_meV_per_atom": 34, "magnetic_order": "antiferromagnetic"}, "notes_on_the_results": {"notes": ["Every transition is moved up by 1.03 eV, which makes the least direct gap 3.12 eV, as in HSE06. The band gap in HSE06 is 2.64 eV, and without phonons nothing is absorbed between the two.", "The transition across r²SCAN+U's least direct gap is forbidden or nearly so: its Kane energy 2|p|²/m is under 0.01 eV. The first transition at that point whose mean Kane energy is 1 eV or more lies 1.28 eV higher.", "The polarisations' onsets lie close together: their spread, from where one reaches 1 per μm to where all do, is 0.08 eV.", "Up to 10 eV, the mean ε₂, smoothed, has peaks of 2.6 at 3.7 eV, 8.1 at 6.6 eV and 8.5 at 7.6 eV.", "Sunlight (AM1.5G) offers 4.6 mA/cm² above the band gap of 2.64 eV, of which a film 500 nm thick on a mirror, with no reflection at its front, absorbs 1.2 by direct transitions. With only the radiative loss of a perfect absorber with that gap, a film's efficiency would be 2.5%. With so indirect a gap a real film also absorbs with a phonon's help, as silicon does, and could be far more efficient."]}, "run_times": {"this_property": ["HSE06 single point with band energies (20 atoms, 32 k-points, bands at 1 k-point, spin-polarised): 55 s on 16 vCPUs (AMD EPYC).", "r²SCAN+U single point with independent-particle optics, 2 runs (20 atoms, 150 k-points, spin-polarised): 32 s (1 k-point for the optics, 49 empty bands) and 13 min (78 empty bands) on 16 vCPUs (AMD EPYC).", "Together these used 4.0 vCPU-hours."]}}